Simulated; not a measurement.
{"formula": "Sb5O7I", "space_group": "P2_1/c", "property": "relaxed structure and ground state", "method": {"name": "revPBE", "program": "dft", "in_general": "The crystal is relaxed with density functional theory in a plane-wave PAW code, using revPBE, a GGA functional, with spin. DFT starts from a learned potential's guess (PET-MAD or PET-OMat) where that lies near the starting structure, and from the starting structure too where the guess goes far. A few collinear magnetic orders are tried wherever a moment survives, and the relaxation keeps the starting symmetry unless such an order lowers it. All this is at 0 K, for perfectly ordered crystals, without zero-point energy, spin–orbit coupling, a Hubbard U or long-range dispersion forces.", "caveats": ["Spin–orbit coupling, which is left out, may narrow this gap. In our tests on 207 iodides, pooled over methods from PBE and r²SCAN to hybrids and G₀W₀, it took 0.2 eV off the gap in the median, and up to 0.5."]}, "caution": "Some of these results are doubtful; see the notes after them.", "structure": {"cell": {"a": 7.337, "b": 14.9, "c": 14.354, "beta": 122.74}, "sites": [["Sb", "4e", 0.0668, 0.2302, 0.0845], ["Sb", "4e", 0.3507, 0.2551, 0.4361], ["Sb", "4e", 0.3064, 0.5862, 0.066], ["Sb", "4e", 0.3366, 0.5751, 0.5956], ["Sb", "4e", 0.3477, 0.7296, 0.2578], ["O", "4e", 0.0289, 0.6208, 0.5083], ["O", "4e", 0.0978, 0.6876, 0.0472], ["O", "4e", 0.3475, 0.2654, 0.5803], ["O", "4e", 0.4198, 0.6521, 0.5085], ["O", "4e", 0.4449, 0.6594, 0.7222], ["O", "4e", 0.4424, 0.6546, -0.0028], ["O", "4e", 0.4922, 0.1473, 0.2829], ["I", "4e", 0.07, 0.0217, 0.7045]], "relaxed_in": "revPBE", "starting_structure": "a measured one from the Crystallography Open Database", "before_relaxation": {"space_group": "P2_1/c", "cell": {"a": 6.772, "b": 12.726, "c": 13.392, "beta": 120.1}, "sites": [["Sb", "4e", 0.0404, 0.2379, 0.0939], ["Sb", "4e", 0.3243, 0.2419, 0.4316], ["Sb", "4e", 0.3278, 0.5523, 0.0819], ["Sb", "4e", 0.3326, 0.5504, 0.5758], ["Sb", "4e", 0.3494, 0.7447, 0.2619], ["O", "4e", 0.0258, 0.6164, 0.5074], ["O", "4e", 0.0916, 0.6661, 0.0389], ["O", "4e", 0.3351, 0.2486, 0.5853], ["O", "4e", 0.4076, 0.6659, 0.4989], ["O", "4e", 0.4617, 0.6346, 0.7175], ["O", "4e", 0.4736, 0.62, 0.0048], ["O", "4e", 0.4847, 0.141, 0.2787], ["I", "4e", 0.0305, 0.0048, 0.746]]}}, "values": {"volume_Å3_per_atom": 25.38, "density_g_per_cm3": 4.27, "formation_energy_eV_per_atom": -1.095, "band_gap_eV": 2.56, "least_direct_gap_eV": 2.59, "magnetic_order": "none"}, "measured": ["The calculation began from the structure of COD 2106366 (Krämer, Acta Crystallographica B 31, 234, 1975)."], "notes_on_the_results": {"notes": ["Relaxed Sb₅O₇I: space group P2_1/c, 52 atoms in the primitive cell, 25.38 Å³ per atom, 4.27 g/cm³", "Neighbours: Sb1 has 3 O (1 at 1.98, 1 at 2.02 and 1 at 2.09 Å), 4 Sb at 3.54 to 3.71 Å and 1 I at 4.07 Å [5 more O at 3.12 to 4.09 Å]. Sb2 has 3 O (1 at 1.97, 1 at 1.98 and 1 at 2.09 Å) [SbO₃ trigonal pyramid]. Sb3 has 3 O (1 at 2.02 and 2 at 2.06 Å), 3 Sb (1 at 3.37, 1 at 3.57 and 1 at 3.64 Å) and 2 I at 3.47 and 3.64 Å. Sb4 has 3 O (1 at 1.99 and 2 at 2.02 Å), 3 Sb (1 at 3.54, 1 at 3.61 and 1 at 3.70 Å) and 1 I at 3.78 Å [SbO₃I, all to one side, with angles of 73 to 170°; 2 more O at 3.69 to 3.84 Å]. Sb5 has 4 O (3 at 1.97 to 2.19 and 1 at 2.63 Å), 4 Sb at 3.37 to 3.71 Å and 1 I at 4.13 Å [3 more O at 3.54 to 3.77 Å]. O1, O4, O5 and O6 have 2 Sb at 1.97 to 2.02 Å (125 to 138° apart). O2 has 3 Sb (1 at 2.02, 1 at 2.06 and 1 at 2.63 Å, the nearest two 126° apart). O3 has 3 Sb (2 at 2.09 and 1 at 2.19 Å). O7 has 2 Sb at 1.99 and 2.06 Å (112° apart). I has 5 Sb at 3.47 to 4.13 Å.", "The strongest bonds, judged by their lengths, began as layers and now form a three-dimensional network. A bond that joins them, Sb–I, has shortened from 3.85 to 3.47 Å.", "DFT ends in this structure from a learned potential's guess, which lay near the starting structure.", "Formation energy: −1.095 eV per atom, from rhombohedral Sb (space group R-3m), O₂ molecules and solid I₂ (space group Cmce).", "Magnetism: no moments survive from a start with parallel spins.", "Band gap (revPBE): 2.56 eV, indirect, from the zone-boundary point k = (0.5, 0, −0.5) to a point near k = (0.41, 0, −0.9). At their nearest, the two edges' k-points lie 0.26 Å⁻¹ apart. The least direct gap is 2.59 eV, at a point near k = (0.5, 0.39, −1). Spin–orbit coupling, which is left out, may narrow this gap. In our tests on 207 iodides, pooled over methods from PBE and r²SCAN to hybrids and G₀W₀, it took 0.2 eV off the gap in the median, and up to 0.5. Here k is in the reciprocal axes of the conventional cell."], "on_the_method": {"caveats": ["Its layers, chains or molecules are all but unbound in this functional, so its volume probably depends on where the relaxation stopped."]}}, "run_times": {"this_calculation": ["The learned potential PET-MAD, first guess at the structure, which DFT may not use (52 atoms): 21 s on 4 vCPUs (AMD EPYC).", "revPBE single point (52 atoms, 12 k-points, spin-polarised): 19 s on 16 vCPUs (AMD EPYC).", "revPBE relaxation, 3 runs (52 atoms): from 28 s (36 k-points, 2 steps) to 87 s (12 k-points, 15 steps) on 16 vCPUs (AMD EPYC), summing to 2.4 min.", "revPBE single point with band energies, 3 runs (52 atoms, 12 k-points): from 38 s (bands at 48 k-points) to 2.2 min (bands at 70 k-points) on 16 vCPUs, summing to 4.1 min.", "Together these used 1.9 vCPU-hours."]}}